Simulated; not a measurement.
{"title": "Selective deposition: a molecule's loss from a full layer of pyrrole on amorphous Al₂O₃ with 7.2 OH per nm², by heat", "notation": "A star marks what is bound to the surface. Where an atom or a bond is called the face's, it may be the layer's.", "scope": "Only a few sorts of loss were searched, and “the by-product” is whatever leaves the layer. The molecule's going back as it came isn't among them. A step that takes a proton of the face's was tried only for a molecule with one nearby. No other isomer of what leaves was searched.", "series": [{"series": "Selective deposition: a molecule's loss from a layer of pyrrole on each surface, by heat", "what_changes": "the surface"}, {"series": "Selective deposition: a molecule's loss from a layer of each inhibitor on amorphous Al₂O₃ with 7.2 OH per nm², by heat", "what_changes": "the inhibitor"}], "method": {"slab": "The slab was cut from a glass that the learned potential PET-MAD-S 1.6 quenched from the melt, and that r²SCAN+rVV10 relaxed to zero stress. Its lower part is held, and carries three split water molecules. That potential placed the water, and annealed the slab, and r²SCAN+rVV10 then chose among several forms. It carries a layer of C₄H₄N from pyrrole, held by N–Al bonds, in place of some of the face's OH (pyrrole + OH* → C₄H₄N* + H₂O), with 3 in the cell, or 2.7 per nm². Learned potentials proposed that packing, and it's full by our own criterion. For each sort of loss up to three molecules were tried, from the half that the potential finds better held (or the nearest pairs, for a disulfide), and the easiest is given. A weaker one may go sooner, and the last ones later. For this record DFT relaxed all but the 52 held atoms of the slab's 132 (Al₃₆C₁₂H₂₃N₃O₅₈), in a periodic cell of 10.36 by 10.70 Å at 90° (1.11 nm²) that is 30 Å high.", "dft": "Plane-wave PAW DFT, with a cutoff of 540 eV (around which the plane waves fade out), the Γ point alone, Gaussian smearing of 0.01 eV and a dipole correction. Each gas is one molecule in a box, at the same cutoff. Structures were converged on r²SCAN+rVV10's own forces, to 0.03 eV/Å unless a doubt says otherwise, by our optimiser, in which a learned potential only chooses the next point. Each energy is then a single point with a search for lower electronic states, magnetic ones included. The values in HSE06-D3(BJ), optB88-vdW, rev-vdW-DF2 and ωB97M-V are such single points on r²SCAN+rVV10's structures, and not those methods' own minima or saddles.", "search_for_reactions": "The sorts of reaction were chosen by rule, from the molecule's groups and the face's sites. Each was searched with the potential PET-MAD (PET-MAD-S 1.6, learned from r²SCAN without spin), with D3(BJ) added, from many conformers at a few sites of each kind, by climbing from half-made bonds and by driving them. DFT followed the likeliest paths of the likeliest sorts, going by their tops and by how firmly their products are held. A product is its own path's, and a lower one may lie at another site. A saddle has a negative curvature in DFT, and was followed down on both sides. No barrier was searched for between the layer and a path's own start. A lower path, or another reaction altogether, may exist.", "warnings": "The optimiser's points go through the program's interface for dynamics, which can warn of a trajectory's energy whenever the search jumps to an unrelated structure. A real change of electronic state at a given structure shows against its single point, and is then listed as a doubt.", "states": "All of these are r²SCAN+rVV10's, unless a key names another method. An atom's number is its place in the cell, and a bonded neighbour is any atom within about 1.3 times the sum of the covalent radii, which at a saddle can be a mere contact. Energies count from the surface before the step, with any arriving gas far away. An imaginary wavenumber is from DFT's curvature along a direction that the optimiser's model gave, so its size is a lower limit. A slab's gap and edges are those of the whole thin slab at its k-points, surface states and underside included, so they aren't the material's own. Where a molecule has no bound empty level, its LUMO is a state of its box. The dipole is the whole cell's, and is positive where its positive end is on top. Lists of vibrations hold the other atoms still, and so can give a smaller imaginary one. Positions are those of the molecule and the atoms that hold it, with the vacuum along +z."}, "known_errors": ["This method's transition states missed our check against measurements: r²SCAN+rVV10 put 18 of 19, mostly of small molecules on silicon and metals, lower against the gas than experiments do, and was off by 0.38 eV on average (76% of their mean size, or 3.7 decades in a rate at 250 °C), and rev-vdW-DF2 by 0.30 eV (59%). A second check judged r²SCAN+rVV10's mean errors by pass marks that we fixed beforehand. Its measurements are mostly of small molecules, and its desorptions mostly of weakly bound ones, near 200 K. The 55 free-energy barriers to desorption from metals were 22% off, mostly too high, which passes, but is no better than guessing one value for all (rev-vdW-DF2 was 30% off, mostly too low, and misses). Without Au and Ag r²SCAN+rVV10's error is 32%, which would miss. The 31 on bare oxides and graphite were 18% off, which passes (rev-vdW-DF2 was 29% off, and misses). The 20 prefactors of desorption were 1.5 decades off, mostly too high, which only just passes, but is no better than guessing one value for all. The 16 free-energy barriers to a first reaction on metals were 26% off, mostly too low, which misses (rev-vdW-DF2 was 26% off, mostly too low, and misses). The 14 free-energy barriers to a layer's decomposition on metals were 51% off, mostly too high, which misses, and is no better than guessing one value for all (rev-vdW-DF2 was 50% off, and misses). The worst was four times too high, in a perfect layer that left its fragments no free site, and 3 more layers gave no value. The 10 chances that a precursor reacts at a collision were 4.2 decades off, too high in 8, which misses, and is no better than guessing one value for all (rev-vdW-DF2 was 4.0 decades off, too high in 8, and misses). About half of those references are our estimates from the dose that saturates a face, whereas the calculation is for its best site. The 12 chances that H₂ or CH₄ reacts at a collision with a metal were 1.6 decades off, too high in 12, which passes (rev-vdW-DF2 was 1.0 decades off, too high in 10, and passes). The 43 full layers' densities were 27% off, which misses. On metals the outcome was right for 42 of 43 molecules that react on heating, and 18 of 27 that leave whole, which misses. Another 5 of its slowest cases hadn't ended. No rate was checked for a precursor of Mo, Ru or Hf, on a native oxide, or for any precursor on a layer.", "Outside the rates, energies are electronic ones, extrapolated to no smearing, with no zero-point, thermal or entropy terms and no spin–orbit coupling. They hold for this slab and coverage, and the slab's size wasn't varied for this case.", "The layer is one small, perfect patch, and its neighbours' rearranging adds noise to every energy. A molecule beside a gap, a step or an earlier loss may go much sooner. One that has made further bonds to the face or to its neighbours, which this layer leaves out, may go much later.", "These are calculated steps on ideal slabs, and no forecast of whether or where a film grows, even where the methods agree. A rule that we built on such steps called 22 of 50 published cases of selective deposition rightly (44%), where always saying “no selectivity” gets 25.", "The Al₂O₃ slab isn't in its lowest form. The values here count from the slab as it was prepared, unless they say otherwise."], "doubts": ["This is one patch of 1.1 nm² of one glass, whose sites differ from each other and from other patches'."], "reactions": [{"sort": "leaving with a proton of the face's", "equation": "C₄H₄N* + H* → pyrrole", "reacting_bonds": {"where_the_path's_search_began": "with the proton of an OH bonded to two Al, for the first molecule that was tried", "bonds_to_form": ["H105–N118"], "bonds_to_break": ["O85–H105"], "bonds_free_to_break_or_stay": ["N118–Al73"]}, "outcome": "One saddle was found on the path.", "values": [{"quantity": "energy of the highest saddle, from the surface before it", "eV": {"r²SCAN+rVV10": 0.62, "HSE06-D3(BJ)": 0.67, "optB88-vdW": 0.58, "rev-vdW-DF2": 0.57, "ωB97M-V": 0.71}, "agreement": "The slab's 5 methods with dispersion agree on the sign, and span 0.14 eV, or 23% of r²SCAN+rVV10's value."}, {"quantity": "reaction energy with all the products on the surface, from the surface before it", "eV": {"r²SCAN+rVV10": -0.09, "HSE06-D3(BJ)": -0.06, "optB88-vdW": -0.23, "rev-vdW-DF2": -0.2, "ωB97M-V": -0.1}, "agreement": "The slab's 5 methods with dispersion agree on the sign, and span 0.17 eV, about a value near zero."}, {"quantity": "reaction energy with the by-product in the gas, from the surface before it", "eV": {"r²SCAN+rVV10": 0.53, "HSE06-D3(BJ)": 0.63, "optB88-vdW": 0.48, "rev-vdW-DF2": 0.36, "ωB97M-V": 0.55}, "agreement": "The slab's 5 methods with dispersion agree on the sign, and span 0.27 eV, or 51% of r²SCAN+rVV10's value."}, {"quantity": "desorption energy of the by-product, which includes the surface's relaxation afterwards, with no barrier searched for", "eV": {"r²SCAN+rVV10": 0.62, "HSE06-D3(BJ)": 0.68, "optB88-vdW": 0.7, "rev-vdW-DF2": 0.56, "ωB97M-V": 0.64}, "agreement": "The slab's 5 methods with dispersion agree on the sign, and span 0.14 eV, or 23% of r²SCAN+rVV10's value."}], "states": [{"state": "the path's start", "is": "a minimum", "energy_eV": 0.0, "lengths_Å": {"H105–N118": 2.16, "O85–H105": 0.97, "N118–Al73": 1.94}}, {"state": "the saddle", "is": "a saddle", "energy_eV": 0.62, "lengths_Å": {"H105–N118": 1.3, "O85–H105": 1.2, "N118–Al73": 2.2}, "angles_deg": {"O85–H105–N118": 146, "Al73–N118–H105": 62}, "imaginary_wavenumber_per_cm": 949, "bonded_neighbours_Å": {"Al73": "O85 1.82, O82 1.85, O76 1.85, O57 1.85, H105 1.97, N118 2.20", "O85": "H105 1.20, Al83 1.78, Al73 1.82", "H105": "O85 1.20, N118 1.30, Al73 1.97", "N118": "H105 1.30, C119 1.39, C117 1.39, Al73 2.20"}, "bader_charges_e": {"Al73": 2.58, "O85": -1.59, "H105": 0.57, "N118": -1.44}, "gap_eV": {"r²SCAN+rVV10": 3.11, "HSE06-D3(BJ)": 3.75}, "dipole_e_Å": -0.46, "other_bonds_since_the_reactants": "O74–Al83 parted"}, {"state": "the path's end", "is": "a minimum", "energy_eV": -0.09, "lengths_Å": {"H105–N118": 1.02, "O85–H105": 1.94, "N118–Al73": 3.41}, "bonded_neighbours_Å": {"Al73": "O85 1.73, O57 1.79, O82 1.84, O76 1.85", "O85": "Al73 1.73, Al83 1.76", "H105": "N118 1.02", "N118": "H105 1.02, C117 1.37, C119 1.37"}, "bader_charges_e": {"Al73": 2.58, "O85": -1.68, "H105": 0.48, "N118": -1.35}, "gap_eV": {"r²SCAN+rVV10": 3.05, "HSE06-D3(BJ)": 3.72}, "dipole_e_Å": -0.5, "other_bonds_since_the_reactants": "O74–Al83 parted"}, {"state": "the surface after the step", "is": "a minimum", "bonded_neighbours_Å": {"Al73": "O85 1.71, O57 1.79, O82 1.85, O76 1.85", "O85": "Al73 1.71, Al83 1.74"}, "bader_charges_e": {"Al73": 2.58, "O85": -1.69}, "gap_eV": {"r²SCAN+rVV10": 3.17, "HSE06-D3(BJ)": 3.82}, "band_edges_from_the_vacuum_eV": {"r²SCAN+rVV10": {"highest_filled": -5.5, "lowest_empty": -2.33}, "HSE06-D3(BJ)": {"highest_filled": -5.93, "lowest_empty": -2.11}}, "dipole_e_Å": -0.33, "other_bonds_since_the_reactants": "O74–Al83 parted"}, {"state": "the leaving gas", "is": "a molecule of C₄H₅N", "lengths_Å": {"H105–N118": 1.0}, "bonded_neighbours_Å": {"H105": "N118 1.00", "N118": "H105 1.00, C119 1.37, C117 1.37"}, "bader_charges_e": {"H105": 0.42, "N118": -1.3}, "homo_lumo_gap_eV": {"r²SCAN+rVV10": 5.07, "HSE06-D3(BJ)": 5.25}}], "vibrations_at_its_top": {"method": "r²SCAN+rVV10, harmonic, with imaginary wavenumbers written as negative", "moving_atoms": "C4H5AlN", "zero_point_energy_less_the_reactants_eV": -0.13, "wavenumbers_per_cm": [3249, 3242, 3227, 3214, 1659, 1555, 1471, 1419, 1351, 1301, 1197, 1166, 1083, 1073, 1033, 937, 897, 884, 856, 755, 710, 670, 624, 541, 437, 423, 260, 197, 148, 113, 63, 56, -928]}, "positions_Å": {"the saddle": "O57 2.76 8.54 13.03; Al73 2.84 8.35 14.87; O76 3.52 6.63 14.87; O82 1.06 8.09 15.31; Al83 5.08 10.83 14.26; O85 3.83 9.87 15.08; H105 3.89 9.38 16.17; C115 3.66 7.53 19.01; C116 2.79 8.64 19.18; C117 2.65 9.22 17.95; N118 3.38 8.52 17.00; C119 4.00 7.49 17.69; H120 3.99 6.84 19.78; H121 2.35 8.99 20.11; H122 2.15 10.14 17.68; H123 4.63 6.77 17.17", "the surface after the step": "O57 2.79 8.56 12.91; Al73 2.84 8.40 14.69; O76 3.53 6.70 14.90; O82 1.13 8.11 15.32; Al83 4.95 10.77 14.40; O85 3.70 9.81 15.14"}}], "rates": {"about": "Rates are by transition-state theory, from each named method's energies on r²SCAN+rVV10's structures, with a value for each temperature. The spread is the range of the methods' logarithms. rev-vdW-DF2 and optB88-vdW are close kin, so their agreement shows little. Gases are ideal, with their translation, rigid rotation, symmetry number and spin. Calculated vibrations are r²SCAN+rVV10's harmonic ones, of the whole molecule and of the surface's light atoms that it engages. A small imaginary one counts as real, and any under 50 cm⁻¹ is raised to that. Every site is taken to cover 0.2 nm², to match the calculated one, to ignore its neighbours and to trap each molecule that strikes it while it's empty. Desorption follows from that by detailed balance. “At once” marks a constant over kT/h, about 10¹³ s⁻¹, where this theory fails and no spread is given. A reaction's rate is how fast an unreacted site is converted for good, if that were its only reaction. A layer's group that leaves as a molecule counts as lost only once it's in the gas. Tunnelling, other conformers and a weakly bound molecule's free gliding are left out, so the spread isn't the whole error. These are single steps on an ideal face, and not rates of growth.", "celsius": [150, 250, 350, 450], "reactions": [{"equation": "C₄H₄N* + H* → pyrrole", "vibrations": "calculated", "over_its_transition_state": {"log10_prefactor_per_second_at_250_C": 13.1, "arrhenius_activation_energy_eV_at_250_C": {"r²SCAN+rVV10": 0.51, "rev-vdW-DF2": 0.46, "optB88-vdW": 0.47, "HSE06-D3(BJ)": 0.56, "ωB97M-V": 0.6}, "log10_rate_constant_per_second": {"r²SCAN+rVV10": [7.0, 8.2, 9.0, 9.5], "rev-vdW-DF2": [7.6, 8.7, 9.4, 9.9], "optB88-vdW": [7.5, 8.6, 9.3, 9.8], "HSE06-D3(BJ)": [6.4, 7.7, 8.6, 9.2], "ωB97M-V": [5.9, 7.3, 8.2, 8.9], "spread": [1.7, 1.4, 1.2, 1.0]}}, "log10_reverse_rate_constant_per_second": {"r²SCAN+rVV10": [4.9, 6.3, 7.2, 7.9], "rev-vdW-DF2": [4.2, 5.7, 6.7, 7.4], "optB88-vdW": [3.9, 5.4, 6.5, 7.2], "HSE06-D3(BJ)": [4.8, 6.1, 7.1, 7.8], "ωB97M-V": [3.8, 5.4, 6.4, 7.2], "spread": [1.1, 0.9, 0.8, 0.7]}, "desorption_of_its_by_product": {"log10_prefactor_per_second_at_250_C": 15.8, "arrhenius_activation_energy_eV_at_250_C": {"r²SCAN+rVV10": 0.51, "rev-vdW-DF2": 0.45, "optB88-vdW": 0.6, "HSE06-D3(BJ)": 0.58, "ωB97M-V": 0.54}, "log10_rate_constant_per_second": {"r²SCAN+rVV10": [9.7, 10.9, 11.7, 12.2], "rev-vdW-DF2": [10.4, 11.4, 12.1, 12.6], "optB88-vdW": [8.7, 10.1, 11.0, 11.6], "HSE06-D3(BJ)": [8.9, 10.2, 11.1, 11.7], "ωB97M-V": [9.4, 10.6, 11.4, 12.0], "spread": [1.7, 1.3, 1.1, 1.0]}}, "log10_rate_per_site_per_second": {"r²SCAN+rVV10": [7.0, 8.2, 9.0, 9.5], "rev-vdW-DF2": [7.6, 8.7, 9.4, 9.9], "optB88-vdW": [7.5, 8.6, 9.3, 9.8], "HSE06-D3(BJ)": [6.4, 7.7, 8.6, 9.2], "ωB97M-V": [5.9, 7.3, 8.2, 8.9], "spread": [1.7, 1.4, 1.2, 1.0]}}]}, "run_times": ["r²SCAN+rVV10 relaxation, with the learned potential PET-MAD choosing the steps, 3 runs (122 to 132 atoms): 51 to 108 s each on 16 vCPUs (AMD EPYC, Intel Xeon).", "r²SCAN+rVV10 single point, with a search for lower electronic states, 8 runs (122 to 132 atoms): 41 to 79 s each on 16 vCPUs (AMD EPYC, Intel Xeon).", "search for the step's paths with the learned potential PET-MAD and D3(BJ) (132 atoms): 1,183 s on 32 vCPUs (Intel Xeon).", "r²SCAN+rVV10 search for saddles and their ends in the DFT code, with the learned potential PET-MAD choosing the steps (132 atoms): 668 s on 16 vCPUs (AMD EPYC).", "r²SCAN+rVV10 relaxation of a molecule in the DFT code, with the learned potential PET-MAD choosing the steps (10 atoms): 38 s on 8 vCPUs (Intel Xeon).", "r²SCAN+rVV10 single point of a molecule in the DFT code, with a search for lower electronic states (10 atoms): 54 s on 8 vCPUs (Intel Xeon).", "rev-vdW-DF2 single point of a molecule in the DFT code, with a search for lower electronic states (10 atoms): 20 s on 8 vCPUs (Intel Xeon).", "optB88-vdW single point of a molecule in the DFT code, with a search for lower electronic states (10 atoms): 25 s on 8 vCPUs (Intel Xeon).", "HSE06-D3(BJ) single point of a molecule in the DFT code, with a search for lower electronic states (10 atoms): 29 s on 8 vCPUs (Intel Xeon).", "ωB97M-V single point of a molecule in the DFT code, with a search for lower electronic states (10 atoms): 93 s on 8 vCPUs (Intel Xeon).", "rev-vdW-DF2 single point, with a search for lower electronic states (132 atoms): 52 s on 16 vCPUs (AMD EPYC).", "optB88-vdW single point, with a search for lower electronic states (132 atoms): 34 s on 16 vCPUs (AMD EPYC).", "HSE06-D3(BJ) single point, with a search for lower electronic states (132 atoms): 12 s on one H200.", "ωB97M-V single point, with a search for lower electronic states (132 atoms): 20 s on one H200.", "rev-vdW-DF2 single points on 3 structures in the DFT code, with a search for lower electronic states (132 atoms): 108 s on 16 vCPUs (AMD EPYC).", "optB88-vdW single points on 3 structures in the DFT code, with a search for lower electronic states (132 atoms): 149 s on 16 vCPUs (AMD EPYC).", "HSE06-D3(BJ) single points on 3 structures in the DFT code, with a search for lower electronic states (132 atoms): 34 s on one H200.", "ωB97M-V single points on 3 structures in the DFT code, with a search for lower electronic states (132 atoms): 62 s on one H200.", "r²SCAN+rVV10 force constants by finite differences in the DFT code, 5 runs (122 to 132 atoms): 58 to 800 s each on 16 vCPUs (AMD EPYC).", "r²SCAN+rVV10 force constants by finite differences in the DFT code (10 atoms): 442 s on 8 vCPUs (Intel Xeon)."]}